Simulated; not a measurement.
{"formula": "Ba2PoF2", "space_group": "I4/mmm", "property": "effective masses", "method": {"name": "r²SCAN+rVV10 without spin–orbit coupling or phonons, as the bare bands' conductivity masses, averaged over each edge's carriers at 300 K", "program": "The DFT code and BoltzTraP2 26.3.1", "known_error": "Without spin–orbit coupling, masses in compounds of Tl, Pb, Bi, Po or At can be far off, and in our tests on two lead chalcogenides were about four times the measured ones or more."}, "notes": ["A carrier's mass is the harmonic mean over directions.", "The distance to the next band is the least at one k-point, among the states within 0.1 eV of the edge.", "Spin–orbit coupling on its heavy atoms can change the masses markedly.", "Values are capped at 50 mₑ. A heavier mass is only rough, and the interpolation's noise can make it far too light.", "Coordinates of k are in the reciprocal axes of the conventional cell.", "The remaining notes are on the crystal's structure and ground state.", "Nearly all the compounds of Po from which the hull is built are copies of like elements' compounds, so a missing competing phase is likelier than usual.", "Without spin–orbit coupling, the gap in r²SCAN+rVV10 of a compound of Pb, Bi or Po can be far wider than the real one, as it is in PbTe and Bi₂Te₃.", "With spin–orbit coupling a gap in r²SCAN+rVV10 is usually too narrow, so it needn't be nearer the real one than the gap without."], "caution": "Some of these results are doubtful; see the notes after them.", "structure": {"cell": {"a": 4.429, "c": 13.908}, "sites": [["Ba", "4e", 0, 0, 0.3539], ["Po", "2a", 0, 0, 0], ["F", "4d", 0, 0.5, 0.25]], "relaxed_in": "r²SCAN+rVV10", "starting_structure": "a guess, made by putting other elements into another crystal's structure, with its cell estimated from like compounds, by learned potentials and a fit to DFT's volumes"}, "values": {"electron_mass_mₑ": 0.67, "electron_masses_by_direction_mₑ": {"in the ab plane": 0.72, "along c": 0.58}, "electron_density_of_states_mass_mₑ": 0.64, "effective_density_of_conduction_states_at_300_K_per_cm3": 1.3e+19, "conduction_bottom_at": "zone-boundary point k = (0, 0, 1)", "distance_to_the_next_conduction_band_eV": 0.46, "hole_mass_mₑ": 0.74, "hole_masses_by_direction_mₑ": {"in the ab plane": 0.5, "along c": "over 50"}, "hole_density_of_states_mass_mₑ": 10, "effective_density_of_valence_states_at_300_K_per_cm3": 8.2e+20, "valence_top_at": "near k = (0.33, 0, 0)", "distance_to_the_next_valence_band_eV": 0.0}, "ground_state": {"method": "r²SCAN+rVV10", "program": "dft", "energy_above_hull_meV_per_atom": 0, "magnetic_order": "none"}, "notes_on_the_results": {"notes": ["Holes, whose edge lies at a point near k = (0.33, 0, 0): 0.50 mₑ in the ab plane and 63 along c, with a harmonic mean of 0.74. Their density-of-states mass, with all bands and valleys, is 10.2 mₑ. At the edge's own wavevector, the next band lies 1.00 eV lower. Among the states within 0.1 eV of the edge, that vertical distance falls to zero.", "With spin–orbit coupling the valence top is at Γ, so the holes' masses may differ from these."]}, "run_times": {"this_property": ["r²SCAN+rVV10 single point with band energies, 3 runs (5 atoms, 75 k-points): from 12 s (bands at 1 k-point) to 26 s (bands at 187 k-points) on 4 vCPUs (Intel Xeon), summing to 59 s.", "r²SCAN+rVV10 single point with band energies, 4 runs (5 atoms, 75 k-points): from 9 s (bands at 244 k-points) to 16 s (bands at 320 k-points) on 16 vCPUs (Intel Xeon), summing to 46 s.", "BoltzTraP2, band interpolation and Boltzmann transport (5 atoms, 4 bands, 696 irreducible k-points): 25 s on 4 vCPUs (AMD EPYC).", "Together these used 18 vCPU-minutes."]}}